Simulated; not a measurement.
{"material": "amorphous SiO₂/largely crystalline HfO₂ with an oxide layer of 50% Be and 50% Ra", "family": "dipole layers between amorphous silica and largely crystalline hafnia", "design": {"dopant": "Ra", "codopant": "Be", "share": 50}, "added_cations_1e14_per_cm2": {"Be": 3.63, "Ra": 3.63}, "method": "Learned potentials made this structure. NEP89 quenched the two films, and PET-MAD relaxed them, and then, with every mass set to 25 u, melted the middle of the stack at 5000 K, held it at 3200 K for 4.5 ps, cooled it to 1400 K in 9 ps and then to 100 K, and relaxed it. r²SCAN at 500 eV (PAW, Γ point, dipole correction) then relaxed it for up to 12 steps, towards 0.12 eV/Å. Atoms tagged 0 stayed where the potentials put them, and those tagged 2 moved as one body. The undoped stacks' and crystalline oxides' values were calculated beforehand in the DFT code, with the same PAW files. A threshold shift is the vacuum step of a blank, which is the same stack with a layer of HfO₂, less this stack's.", "check_against_measurements": "This method missed its check: for six elements, differences between mean shifts were 0.32 V off, where 0.25 was allowed and predicting no change gives 0.44. That supports a large change's direction, and not its size. The other quantities are unchecked. No measured shift was compared for Be. No measured shift was compared for Ra.", "limits": "There is no silicon channel, gate metal or fixed charge, and the layer was put at the interface by hand. The potentials have no explicit long-range electrostatics. PET-MAD's energies favour large dipoles more than r²SCAN's do, so it probably exaggerates differences between layers. The slab's free faces can set its gap. The melt's height is fixed by an assumed volume for each oxide, which the added thickness mostly repeats.", "note": "This is one small glass. Its step scatters from glass to glass by 0.6 to 1.2 V, depending on the layer, so only the mean of many is a prediction. A state's shares are as the DFT code divides it among the atoms, and another division would give other shares.", "zero_of_the_shifts": "The blank only adds HfO₂ to HfO₂, which should shift nothing, yet its vacuum step lies 0.26 ± 0.05 V from that of the stack with no layer, for an unknown cause. So the zero of these shifts is unsure by about that much, and those from the blank were mostly more negative than the measured ones.", "threshold_shift_of_all_cells_V": {"mean": -0.628, "standard_error": 0.077, "cells": 128, "mean_from_the_stack_with_no_layer": -0.363}, "r2SCAN": {"vacuum_step_hafnia_less_silica_eV": -0.68, "slab_gap_eV": 4.045, "highest_filled_state_shares": {"O": 0.92, "Si": 0.0, "Hf": 0.01, "Ra": 0.01, "Be": 0.05}, "lowest_empty_state_shares": {"O": 0.39, "Si": 0.0, "Hf": 0.6, "Ra": 0.0, "Be": 0.0}, "threshold_shift_V": -1.009, "largest_force_left_eV_per_angstrom": 0.094, "dopants": {"Be": {"effective_coordination_number": 3.15, "oxygen_bond_angstrom": 1.581, "share_of_its_oxygens_on_Si": 0.4, "share_of_its_oxygens_on_Hf": 0.4}, "Ra": {"effective_coordination_number": 6.14, "oxygen_bond_angstrom": 2.84, "share_of_its_oxygens_on_Si": 0.32, "share_of_its_oxygens_on_Hf": 0.58}}, "Si_O_Si_bridges": 46, "oxygens_on_one_Si": 4, "O_O_bonds": 0}, "structure_from_the_learned_potentials": {"cell_angstrom": [10.5, 10.5, 29.0], "elements": "O O O O O O O O O Si O O Si Si O Si Si Si O O O O O O O Si O O O O O Si O O O O O O O O O O Si Si Si O Si O O O Si O O O Si Si O O Si Si Si O Si O Si Si O O Si O Si Si O Hf O O O O O O O Hf Hf O O O Hf Hf O Hf O O O Hf Hf O Hf O O O Hf O O O O O O Hf O O O O Hf O O Hf O Hf Hf O O O O Hf O Hf O O O O O Hf O Hf Hf O Hf Hf O Hf O Hf O O Ra Ra O O Be Be O Be Be O O O O Ra Ra O", "tags": "1001000100101011101011011101100011011110001100100000001011101111101100002221211212211121211222111111121212112122211111221221121112222212212221221111111111111111", "positions_angstrom": [[2.357, 2.576, 10.377], [7.977, 2.748, 6.967], [0.426, 9.484, 7.549], [2.559, 9.84, 12.127], [2.584, 2.646, 5.839], [4.185, 0.449, 6.3], [9.515, 9.741, 5.362], [1.673, 5.769, 10.002], [2.039, 4.202, 7.865], [7.746, 1.691, 8.162], [0.079, 10.078, 12.544], [6.371, 1.012, 7.705], [2.262, 1.14, 9.596], [0.568, 9.525, 5.922], [5.757, 4.262, 12.958], [5.296, 5.001, 9.75], [1.569, 5.856, 11.601], [9.56, 9.828, 8.337], [6.235, 10.339, 10.422], [1.297, 8.131, 5.425], [8.645, 6.235, 10.132], [3.678, 0.38, 9.87], [8.597, 4.931, 5.725], [8.606, 7.913, 12.239], [7.452, 2.124, 9.693], [2.381, 2.858, 11.971], [0.085, 3.268, 6.337], [7.994, 5.372, 12.419], [5.716, 6.012, 10.98], [8.351, 9.051, 7.581], [9.152, 0.88, 8.167], [5.559, 10.349, 6.958], [3.87, 2.51, 12.59], [0.037, 6.077, 12.028], [2.138, 6.81, 7.601], [0.85, 0.574, 10.225], [9.609, 9.343, 9.891], [6.365, 1.868, 12.07], [2.067, 4.429, 12.251], [9.245, 4.48, 8.309], [2.243, 1.184, 7.991], [7.773, 6.522, 7.676], [8.998, 6.491, 11.689], [3.428, 8.469, 12.02], [9.147, 3.828, 6.801], [1.614, 5.299, 5.542], [5.269, 3.063, 11.993], [8.038, 7.598, 5.34], [1.598, 0.23, 5.589], [6.657, 4.666, 8.936], [1.607, 3.85, 6.347], [4.051, 5.562, 8.859], [10.165, 6.702, 6.705], [6.602, 9.758, 5.818], [7.181, 1.07, 10.898], [1.216, 6.734, 6.266], [1.481, 1.767, 12.762], [6.919, 9.373, 13.763], [4.856, 9.762, 9.737], [2.69, 1.112, 6.422], [6.378, 5.681, 12.435], [2.52, 7.091, 12.128], [10.058, 10.416, 11.027], [4.279, 8.519, 10.63], [1.522, 0.149, 13.09], [8.066, 5.465, 8.857], [4.936, 3.601, 10.508], [8.672, 0.703, 11.427], [8.619, 6.443, 6.303], [5.19, 9.317, 8.19], [2.451, 5.576, 8.613], [8.099, 9.102, 5.969], [5.59, 3.962, 21.843], [4.12, 7.463, 23.23], [2.825, 2.216, 23.606], [4.1, 5.944, 19.282], [5.267, 9.212, 23.656], [6.989, 5.67, 20.031], [7.19, 4.039, 17.948], [8.12, 3.964, 21.653], [5.402, 5.731, 16.399], [6.707, 5.712, 22.134], [1.456, 2.216, 22.131], [2.051, 2.173, 19.679], [9.534, 7.589, 17.867], [1.728, 7.44, 17.976], [1.457, 9.214, 22.128], [0.332, 5.771, 17.937], [0.018, 2.212, 23.657], [3.009, 0.293, 19.38], [4.959, 9.11, 16.427], [2.826, 9.217, 23.603], [2.824, 5.719, 23.604], [4.12, 0.462, 23.233], [8.48, 3.976, 19.536], [4.669, 3.596, 18.562], [2.96, 4.108, 19.469], [6.306, 2.041, 16.054], [9.757, 3.945, 17.702], [9.486, 5.746, 19.55], [5.784, 9.345, 18.176], [2.87, 7.464, 21.646], [1.672, 9.237, 19.986], [5.265, 5.712, 23.656], [2.018, 0.042, 17.68], [8.075, 5.715, 23.61], [7.057, 2.19, 19.906], [6.093, 2.213, 17.973], [0.34, 3.965, 21.844], [6.691, 7.452, 18.154], [0.341, 7.465, 21.843], [0.019, 9.214, 23.656], [9.371, 7.464, 23.236], [9.468, 9.166, 19.827], [9.642, 2.311, 19.708], [5.776, 5.505, 18.266], [0.182, 6.311, 16.028], [0.345, 9.153, 18.274], [4.119, 3.962, 23.234], [8.12, 0.464, 21.651], [6.962, 9.266, 20.017], [8.077, 2.216, 23.611], [8.122, 7.463, 21.652], [0.472, 2.347, 17.986], [1.667, 5.705, 20.01], [6.708, 2.214, 22.136], [7.252, 0.332, 17.921], [4.706, 0.794, 18.478], [4.158, 8.963, 19.344], [2.87, 0.465, 21.647], [5.592, 0.464, 21.844], [9.373, 0.463, 23.234], [0.342, 0.464, 21.84], [1.456, 5.716, 22.13], [2.857, 7.454, 19.614], [5.267, 2.213, 23.66], [6.708, 9.214, 22.133], [8.471, 0.482, 19.592], [5.594, 7.463, 21.843], [9.37, 3.964, 23.237], [8.076, 9.217, 23.609], [8.244, 7.486, 19.526], [2.868, 3.964, 21.649], [0.018, 5.714, 23.658], [4.671, 0.573, 14.764], [7.956, 5.477, 15.455], [0.316, 9.234, 16.211], [6.141, 6.786, 13.548], [10.09, 7.82, 15.828], [5.878, 8.319, 13.509], [1.939, 10.426, 14.611], [8.171, 8.407, 13.637], [1.251, 0.137, 16.08], [4.357, 8.554, 13.33], [1.777, 4.157, 17.879], [9.92, 0.476, 18.129], [0.576, 1.602, 16.17], [8.656, 0.42, 15.434], [3.396, 7.102, 15.599], [8.84, 7.989, 14.945]]}, "structure_after_r2SCAN": {"cell_angstrom": [10.5, 10.5, 29.0], "elements": "O O O O O O O O O Si O O Si Si O Si Si Si O O O O O O O Si O O O O O Si O O O O O O O O O O Si Si Si O Si O O O Si O O O Si Si O O Si Si Si O Si O Si Si O O Si O Si Si O Hf O O O O O O O Hf Hf O O O Hf Hf O Hf O O O Hf Hf O Hf O O O Hf O O O O O O Hf O O O O Hf O O Hf O Hf Hf O O O O Hf O Hf O O O O O Hf O Hf Hf O Hf Hf O Hf O Hf O O Ra Ra O O Be Be O Be Be O O O O Ra Ra O", "tags": "1001000100101011101011011101100011011110001100100000001011101111101100002221211212211121211222111111121212112122211111221221121112222212212221221111111111111111", "positions_angstrom": [[2.34, 2.545, 10.376], [7.977, 2.748, 6.967], [0.426, 9.484, 7.549], [2.572, 9.799, 12.126], [2.584, 2.646, 5.839], [4.185, 0.449, 6.3], [9.515, 9.741, 5.362], [1.655, 5.733, 9.988], [2.039, 4.202, 7.865], [7.746, 1.691, 8.162], [0.078, 10.021, 12.526], [6.371, 1.012, 7.705], [2.265, 1.112, 9.599], [0.568, 9.525, 5.922], [5.747, 4.216, 12.938], [5.293, 4.991, 9.757], [1.564, 5.807, 11.59], [9.56, 9.828, 8.337], [6.253, 10.315, 10.398], [1.297, 8.131, 5.425], [8.666, 6.232, 10.113], [3.694, 0.373, 9.862], [8.597, 4.931, 5.725], [8.602, 7.867, 12.212], [7.444, 2.129, 9.684], [2.37, 2.802, 11.976], [0.085, 3.268, 6.337], [8.002, 5.301, 12.376], [5.712, 5.989, 10.992], [8.351, 9.051, 7.581], [9.152, 0.88, 8.167], [5.559, 10.349, 6.958], [3.863, 2.458, 12.572], [0.034, 6.022, 12.011], [2.138, 6.81, 7.601], [0.857, 0.522, 10.202], [9.611, 9.312, 9.874], [6.357, 1.838, 12.041], [2.06, 4.38, 12.239], [9.245, 4.48, 8.309], [2.243, 1.184, 7.991], [7.773, 6.522, 7.676], [8.995, 6.442, 11.685], [3.429, 8.42, 12.012], [9.147, 3.828, 6.801], [1.614, 5.299, 5.542], [5.254, 3.025, 11.973], [8.038, 7.598, 5.34], [1.598, 0.23, 5.589], [6.657, 4.666, 8.936], [1.607, 3.85, 6.347], [4.051, 5.562, 8.859], [10.165, 6.702, 6.705], [6.602, 9.758, 5.818], [7.189, 1.053, 10.88], [1.216, 6.734, 6.266], [1.463, 1.71, 12.752], [6.909, 9.267, 13.75], [4.861, 9.746, 9.743], [2.69, 1.112, 6.422], [6.392, 5.629, 12.438], [2.505, 7.052, 12.092], [10.063, 10.377, 11.022], [4.274, 8.496, 10.613], [1.513, 0.088, 13.092], [8.066, 5.465, 8.857], [4.924, 3.58, 10.49], [8.688, 0.693, 11.372], [8.619, 6.443, 6.303], [5.19, 9.317, 8.19], [2.451, 5.576, 8.613], [8.099, 9.102, 5.969], [5.569, 3.786, 21.819], [4.1, 7.287, 23.207], [2.804, 2.04, 23.582], [4.04, 5.767, 19.253], [5.246, 9.036, 23.632], [6.954, 5.495, 20.016], [7.137, 3.879, 17.924], [8.099, 3.788, 21.629], [5.277, 5.577, 16.4], [6.686, 5.536, 22.11], [1.435, 2.039, 22.107], [2.001, 2.002, 19.685], [9.493, 7.411, 17.845], [1.692, 7.268, 17.955], [1.436, 9.038, 22.104], [0.294, 5.596, 17.893], [-0.003, 2.036, 23.633], [2.963, 0.123, 19.353], [4.927, 8.932, 16.401], [2.805, 9.041, 23.579], [2.803, 5.542, 23.58], [4.099, 0.286, 23.209], [8.436, 3.812, 19.498], [4.611, 3.42, 18.541], [2.909, 3.934, 19.441], [6.283, 1.919, 16.054], [9.711, 3.781, 17.672], [9.451, 5.576, 19.521], [5.725, 9.164, 18.137], [2.85, 7.288, 21.622], [1.624, 9.062, 19.963], [5.244, 5.536, 23.632], [1.922, -0.06, 17.687], [8.054, 5.539, 23.586], [7.018, 2.022, 19.892], [6.039, 2.04, 17.958], [0.319, 3.789, 21.82], [6.658, 7.272, 18.131], [0.32, 7.289, 21.819], [-0.002, 9.038, 23.632], [9.35, 7.288, 23.212], [9.427, 8.987, 19.806], [9.594, 2.141, 19.672], [5.708, 5.331, 18.234], [0.167, 6.156, 15.993], [0.3, 8.983, 18.245], [4.098, 3.786, 23.21], [8.1, 0.288, 21.628], [6.92, 9.088, 20.002], [8.056, 2.04, 23.587], [8.101, 7.287, 21.628], [0.425, 2.161, 17.96], [1.621, 5.532, 19.99], [6.687, 2.038, 22.112], [7.184, 0.154, 17.915], [4.643, 0.62, 18.443], [4.098, 8.785, 19.296], [2.849, 0.288, 21.623], [5.571, 0.288, 21.82], [9.352, 0.287, 23.211], [0.321, 0.288, 21.816], [1.435, 5.54, 22.106], [2.81, 7.277, 19.586], [5.246, 2.037, 23.637], [6.687, 9.038, 22.109], [8.416, 0.299, 19.563], [5.573, 7.287, 21.819], [9.349, 3.787, 23.214], [8.055, 9.04, 23.585], [8.203, 7.308, 19.494], [2.847, 3.788, 21.625], [-0.003, 5.538, 23.634], [4.693, 0.43, 14.683], [7.907, 5.293, 15.467], [0.298, 9.065, 16.182], [6.182, 6.701, 13.577], [10.068, 7.657, 15.78], [5.871, 8.211, 13.545], [1.921, 10.336, 14.604], [8.147, 8.292, 13.632], [1.162, -0.007, 16.04], [4.36, 8.441, 13.309], [1.732, 3.968, 17.855], [9.847, 0.295, 18.108], [0.474, 1.452, 16.135], [8.553, 0.208, 15.488], [3.274, 6.976, 15.535], [8.828, 7.828, 14.905]]}, "run_times": ["melt and quench of 2 cells with the learned potential PET-MAD, 64 runs (160 atoms): 2,158 to 6,108 s each on 4 vCPUs (AMD EPYC, Intel Xeon).", "r²SCAN relaxation, 128 runs (160 atoms): 242 to 1,417 s each on 16 vCPUs (AMD EPYC, Intel Xeon).", "HSE06 single point, 4 runs (160 atoms): 644 to 973 s each on 16 vCPUs (AMD EPYC, Intel Xeon)."]}